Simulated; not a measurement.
{"formula": "Na2AlVF7", "space_group": "Imma", "property": "band gap", "method": {"name": "HSE06, without phonons or spin–orbit coupling", "program": "dft", "known_error": "In our tests on 44 magnetic insulators of 3d metals, HSE06 missed the measured gap, mostly an edge of absorption, by 0.7 eV on average, and was usually too wide."}, "notes": ["Excitations within a partly filled d shell can absorb light far below this gap.", "Coordinates of k are in the reciprocal axes of the conventional cell.", "The remaining notes are on the crystal's structure and ground state.", "r²SCAN+U can choose the wrong magnetic order, or give one to a crystal that really has none."], "values": {"band_gap_eV": 3.46, "gap_type": "indirect, but nearly direct", "valence_top_at": "zone-boundary point k = (0.5, 0, 0.5)", "conduction_bottom_at": "Γ", "least_direct_gap_eV": 3.48, "least_direct_gap_at": "Γ", "sizes_of_the_largest_moments_within_atomic_spheres_μB": {"V": 2.24}}, "structure": {"cell": {"a": 7.052, "b": 10.24, "c": 7.418}, "sites": [["Na", "4a", 0, 0, 0], ["Na", "4c", 0.25, 0.25, 0.25], ["Al", "4b", 0, 0, 0.5], ["V", "4d", 0.25, 0.25, 0.75], ["F", "4e", 0, 0.25, 0.8943], ["F", "8h", 0, 0.0796, 0.2784], ["F", "16j", 0.1857, 0.111, 0.5611]], "relaxed_in": "r²SCAN+U (U = 1 eV on V)", "starting_structure": "a calculated one from the Open Quantum Materials Database"}, "ground_state": {"method": "r²SCAN+U", "program": "dft", "energy_above_hull_meV_per_atom": 14, "band_gap_eV": 2.54, "magnetic_order": "antiferromagnetic"}, "run_times": {"this_property": ["HSE06 single point with band energies (22 atoms, 3×3×3 k-mesh, bands at 4 k-points, spin-polarised): 42 s on 16 vCPUs (Intel Xeon)."]}}